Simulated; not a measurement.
{"formula": "Zr2PdPt3Si4", "space_group": "P-4m2", "property": "relaxed structure and formation energy", "method": {"name": "r²SCAN", "program": "dft", "known_error": "On alloys and other crystals with few anions or none in our tests, it missed measured formation enthalpies by 0.05 eV per atom and volumes by 1.5% on average. Its competing phases and elements may have used any of our builds. Put on one zero, their energies agreed within 0.13 meV per atom in nine of ten, but about one magnetic run in fifty ended in another state."}, "notes": ["DFT took every step of the relaxation. No distortion of lower symmetry was looked for, except any that an order of spins or orbitals brings, so the crystal may be unstable against one.", "The values with spin–orbit coupling rest on a further run, with no atom moved. All the others leave it out.", "The hull is built from a list of measured and predicted phases of these elements, in the same method. Most of those were relaxed by a learned potential and then loosely by DFT, which in a few left the potential's cell as it was.", "In our tests the cohesive energies of 22 transition metals missed by 0.4 eV per atom on average, and a compound carries its elements' errors in proportion.", "The states at the Fermi level are averaged over about 0.1 eV.", "A label such as Pt1 counts that element's sites, in the structure's order.", "Our list of phases has no other structure of this formula, so none was compared."], "caution": "Some of these results are doubtful; see the notes after them.", "structure": {"cell": {"a": 4.089, "c": 9.68}, "sites": [["Zr", "2g", 0, 0.5, 0.2546], ["Pd", "1a", 0, 0, 0], ["Pt", "1b", 0.5, 0.5, 0], ["Pt", "2g", 0, 0.5, 0.625], ["Si", "1c", 0.5, 0.5, 0.5], ["Si", "1d", 0, 0, 0.5], ["Si", "2g", 0, 0.5, 0.8656]], "relaxed_in": "r²SCAN", "before_relaxation": {"source": "a calculated one from the Alexandria database", "space_group": "P-4m2", "cell": {"a": 4.122, "c": 9.699}, "sites": [["Zr", "2g", 0, 0.5, 0.2551], ["Pd", "1a", 0, 0, 0], ["Pt", "1b", 0.5, 0.5, 0], ["Pt", "2g", 0, 0.5, 0.6243], ["Si", "1c", 0.5, 0.5, 0.5], ["Si", "1d", 0, 0, 0.5], ["Si", "2g", 0, 0.5, 0.8654]]}}, "values": {"formation_energy_eV_per_atom": -0.923, "energy_above_hull_meV_per_atom": 65, "cohesive_energy_eV_per_atom": 6.04, "band_gap_eV": 0.0, "states_at_fermi_level_per_eV_per_atom": 0.34, "unenhanced_sommerfeld_coefficient_mJ_per_K2_per_mol_of_atoms": 0.81, "density_g_per_cm3": 10.12, "volume_Å3_per_atom": 16.19, "magnetic_order": "none", "formation_energy_with_spin_orbit_eV_per_atom": -0.92, "band_gap_with_spin_orbit_eV": 0.0, "states_at_fermi_level_with_spin_orbit_per_eV_per_atom": 0.34, "dimensions_of_bonding": 3, "is_polar": false, "nearest_neighbours_Å": {"Pt–Si": 2.33, "Pd–Si": 2.42, "Zr–Si": 3.12}, "neighbours": {"Zr": "8 Si (4 at 3.12 and 4 at 3.13 Å), 6 Pt (4 at 3.12 and 2 at 3.20 Å) and 2 Pd at 3.20 Å", "Pd": "4 Si at 2.42 Å, 4 Pt at 2.89 Å and 4 Zr at 3.20 Å [distorted cuboctahedron]", "Pt1": "4 Si at 2.42 Å, 4 Pd at 2.89 Å and 4 Zr at 3.20 Å [distorted cuboctahedron]", "Pt2": "5 Si (1 at 2.33 and 4 at 2.38 Å) and 4 Zr at 3.12 Å", "Si1 and Si2": "4 Pt at 2.38 Å, 4 Si at 2.89 Å and 4 Zr at 3.13 Å", "Si3": "3 Pt (1 at 2.33 and 2 at 2.42 Å), 2 Pd at 2.42 Å and 4 Zr at 3.12 Å"}, "shortest_distances_of_other_pairs_Å": {"Pt–Pt": 3.77}, "lowest_mixture_of_other_formulas": [{"formula": "ZrPtSi", "space_group": "Pnma", "share_of_atoms": 0.6, "formation_energy_eV_per_atom": -1.236, "structure_is_from": "the Materials Project"}, {"formula": "PdPtSi2", "space_group": "P2_1/m", "share_of_atoms": 0.4, "formation_energy_eV_per_atom": -0.615, "structure_is_by_analogy": true}], "energy_above_that_mixture_meV_per_atom": 65, "lower_form_from_a_second_start": {"space_group": "P-4m2", "cell": {"a": 3.899, "c": 10.598}, "sites": [["Zr", "2g", 0, 0.5, 0.227], ["Pd", "1a", 0, 0, 0], ["Pt", "1b", 0.5, 0.5, 0], ["Pt", "2g", 0, 0.5, 0.637], ["Si", "1c", 0.5, 0.5, 0.5], ["Si", "1d", 0, 0, 0.5], ["Si", "2g", 0, 0.5, 0.8589]]}}, "notes_on_the_results": {"notes": ["Started from a learned potential's guess instead, DFT relaxes the crystal into another form, with space group P-4m2 and 16.11 Å³ per atom, which is 17 meV per atom lower, and which the energy above the hull doesn't count.", "Neighbours in that form: Zr has 8 Si (4 at 2.90 and 4 at 3.49 Å), 2 Pd at 3.10 Å and 6 Pt (2 at 3.10 and 4 at 3.11 Å). Pd has 4 Si at 2.46 Å, 4 Pt at 2.76 Å and 4 Zr at 3.10 Å [cuboctahedron]. Pt1 has 4 Si at 2.46 Å, 4 Pd at 2.76 Å and 4 Zr at 3.10 Å [cuboctahedron]. Pt2 has 5 Si (1 at 2.35 and 4 at 2.43 Å) and 4 Zr at 3.11 Å. Si1 and Si2 have 4 Pt at 2.43 Å, 4 Si at 2.76 Å and 4 Zr at 3.49 Å. Si3 has 3 Pt (1 at 2.35 and 2 at 2.46 Å), 2 Pd at 2.46 Å and 4 Zr at 2.90 Å. The shortest Zr–Zr distance is 3.90 Å, Pd–Pd 3.90 Å and Pt–Pt 3.90 Å.", "The other values and the later notes are of the crystal, and not of that form.", "The formation energy is relative to ω-Zr (lower in r²SCAN than its usual form), fcc Pd (ferromagnetic in r²SCAN, unlike the real metal; the moments lower that metal by about 10 meV per Pd atom), fcc Pt and diamond Si.", "No lower state came from starting with parallel or opposed spins."]}, "run_times": {"relaxation_and_ground_state": ["The learned potential PET-MAD, first guess at the structure, which DFT may not use (10 atoms): 17 s on 4 vCPUs (AMD EPYC).", "r²SCAN single point, 20 runs: from 9 s (10 atoms, 196 k-points, light settings) to 46 s (20 atoms, 98 k-points, spin-polarised, light settings) on 4 vCPUs (AMD EPYC), summing to 7.1 min.", "r²SCAN single point, 3 runs (20 atoms, spin-polarised, light settings): from 18 s (128 k-points) to 21 s (108 k-points) on 16 vCPUs (AMD EPYC), summing to 59 s.", "r²SCAN relaxation, 2 runs (10 atoms, 256 k-points): 7 s (4 steps) and 14 s (7 steps) on 16 vCPUs (AMD EPYC).", "r²SCAN relaxation (10 atoms, 100 k-points, 4 steps): 15 s on 4 vCPUs (AMD EPYC).", "r²SCAN single point with band energies (10 atoms, 256 k-points, bands at 148 k-points): 13 s on 16 vCPUs (AMD EPYC).", "r²SCAN single point with density of states (10 atoms, 147 k-points, 1,176-point k-mesh for the density of states): 23 s on 4 vCPUs (AMD EPYC).", "r²SCAN+SOC single point with density of states (10 atoms, 147 k-points, 1,176-point k-mesh for the density of states): 28 s on 16 vCPUs (AMD EPYC).", "Together these used 64 vCPU-minutes."]}}